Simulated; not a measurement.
{"formula": "FeNi5Ir6", "space_group": "Immm", "property": "magnetocrystalline anisotropy and orbital moments", "method": {"name": "r²SCAN with spin–orbit coupling, in the projected form, by second variation, summed by tetrahedra", "program": "dft", "known_error": "On 20 ferromagnetic metals in our tests, given their measured structures and orders, it had the measured easy direction for 16 and the anisotropy constant within a factor of two for 10, but another order can reverse its sign. r²SCAN has no unique form for spins that can tilt. On 60 random magnets with small cells, in the DFT code but with smearing, older PAW data and coarser k-meshes, the spin–orbit part in its multicollinear form, which we trust less, differed from the projected form's by a median of 21%, and had the other sign for 6. In the projected form, second variation came within 10% of self-consistent runs for 56 of the 58 of those that had both."}, "notes": ["With so heavy an element, second variation can be a third off a self-consistent result.", "The anisotropy is for 0 K, and includes the dipolar energy. We haven't tested the orbital moments against measurements.", "The remaining notes are on the crystal's structure and ground state.", "r²SCAN puts the magnetic metals Cr, Fe and Co too low in energy beside many of their compounds, so one that has been made can seem unstable, most of all where that element is among its competing phases.", "r²SCAN can give a metal moments that are too large, or that the real one lacks, and can choose the wrong order."], "structure": {"cell": {"a": 3.771, "b": 7.08, "c": 11.307}, "sites": [["Fe", "2a", 0, 0, 0], ["Ni", "2d", 0.5, 0, 0.5], ["Ni", "4i", 0, 0, 0.3337], ["Ni", "4j", 0.5, 0, 0.1662], ["Ir", "4h", 0, 0.2485, 0.5], ["Ir", "8l", 0, 0.2503, 0.1676]], "relaxed_in": "r²SCAN", "starting_structure": "a calculated one from the Alexandria database"}, "values": {"anisotropy_constant_MJ_per_m3": 1.67, "anisotropy_energy_meV_per_magnetic_atom": 0.39, "easy_axis": "c", "hard_axis": "b", "direction_is_clear_of_the_k_point_error": true, "spin_magnetisation_T": 0.13, "orbital_moments_μB": {"spins along c": {"Fe": 0.099, "Ni1": 0.008, "Ni2": 0.016, "Ni3": 0.005, "Ir1": 0.03, "Ir2": 0.024}, "spins along a": {"Fe": 0.096, "Ni1": 0.009, "Ni2": 0.014, "Ni3": 0.004, "Ir1": 0.019, "Ir2": 0.03}}}, "ground_state": {"method": "r²SCAN", "program": "dft", "energy_above_hull_meV_per_atom": 63, "magnetic_order": "ferrimagnetic"}, "notes_on_the_results": {"notes": ["In the calculated order, spins are opposed in all of the Fe–Ni3 pairs at 2.66 Å and in all of the Fe–Ni1 pairs at 3.54 Å. An element's sites are numbered as they come in the structure. The real crystal's pattern can be another.", "Spin–orbit coupling is added to the collinear state by second variation. In r²SCAN the spin moments within atomic spheres are Fe 3.06, Ni1 −0.82, Ni2 0.47, Ni3 −0.56, Ir2 −0.05 μB. The magnetic atoms are taken to be those of Fe, Ni1 and Ni3.", "The easiest direction is c. Spins along a cost 0.394 meV per magnetic atom more, and along b, the hardest, 1.411. The barrier between the first two is K = 1.67 MJ/m³, to within about 0.13 from the k-points and how they are summed.", "In meV per magnetic atom, the energy along a less that along c is made of +0.356 from spin–orbit coupling in second variation with smearing, +0.042 from removing the smearing and −0.004 from the dipolar fields between the atoms (without a sample's shape). Half the change in each element's spin–orbit energy is Fe −0.016, Ni −0.022, Ir +0.357. That splits what two elements cause together equally between them, and would add up to the first part if second order were exact.", "Orbital moments are means over a site's atoms, projected on orthogonalised (Löwdin) atomic orbitals, in second variation, and positive where parallel to the atom's spin.", "The anisotropy field 2|K|/M would be 31.6 T and the hardness 10.88, but no field, magnetic hardness or energy product is given as a value where μ₀M is under 0.2 T.", "The dipolar part is summed over the spin density of the run without spin–orbit coupling. It leaves out each atom's field on itself, taking an atom to be all the points that lie nearest to it.", "In its projected form, r²SCAN sees the spin density only along the direction that is being tested, so a tilt of the spins away from that direction has no exchange field.", "The finest k-mesh has 9,720 points. The directions' energies are summed on it by tetrahedra, which have no smearing but converge more slowly with the k-mesh. The density, the spin and orbital moments and the elements' shares have a Gaussian smearing of 0.1 eV. The PAW data and the cutoff, of 627 eV, are the defaults of the DFT code."]}, "run_times": {"this_property": ["r²SCAN single point (12 atoms, 360 k-points, spin-polarised): 42 s on 8 vCPUs (Intel Xeon).", "NumPy and SciPy, dipolar sum over the spin density: 6 s on 8 vCPUs (Intel Xeon).", "r²SCAN single point with force-theorem magnetic anisotropy, continued from the converged state, 2 runs (12 atoms, 360 k-points, spin-polarised): 6.4 min (2,880-point k-mesh for the non-self-consistent bands) and 12 min (9,720-point k-mesh for the non-self-consistent bands) on 8 vCPUs (Intel Xeon).", "Together these used 2.5 vCPU-hours."]}}